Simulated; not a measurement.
{"formula": "C26H28CoN6O8", "space_group": "P-1", "property": "electric field gradients and quadrupole couplings", "method": {"name": "r²SCAN+rVV10", "program": "dft", "known_error": "In our tests on 74 crystals, none a known magnet or with a U, 83 quadrupole couplings lay typically 10% from the measured ones, but small ones can be far off, and in four salts with nearly degenerate d orbitals Fe's Mössbauer splittings were mostly 1.6 to 3 times too large."}, "notes": ["The gradients are for atoms at rest. Vzz is the tensor's principal value of largest size. A coupling is the size of eQVzz/h, for the isotope's tabulated quadrupole moment Q (Stone, IAEA, INDC(NDS)-0833, 2021). A site's number counts its element's sites in the structure's order.", "The gradients are those of the magnetic state, whose order, uneven filling of the orbitals or slight distortion can give a site a gradient or an asymmetry that the structure's symmetry forbids. Where it makes a site's atoms differ, the largest is given. An NQR line leaves out the hyperfine field of that order, which would split it.", "Our tests had no ²H, and no ¹⁴N in a molecule. Where water or a CH₃, NH₃ or NH₄ group turns, a measured coupling is an average, and can be far smaller.", "The remaining notes are on the crystal's structure and ground state.", "Without a U, the gap in r²SCAN+rVV10 of a compound with moments on an open d shell can be several times too narrow.", "r²SCAN+rVV10 can choose the wrong magnetic order, or give one to a crystal that really has none."], "caution": "Some of these results are doubtful; see the notes after them.", "values": {"sites": {"N1": {"Vzz_1e21_V_per_m2": -7.38, "asymmetry": 0.15, "isotope": "14N", "quadrupole_coupling_size_MHz": 3.65, "highest_NQR_line_MHz": 2.87}, "N2": {"Vzz_1e21_V_per_m2": -7.31, "asymmetry": 0.22, "isotope": "14N", "quadrupole_coupling_size_MHz": 3.61, "highest_NQR_line_MHz": 2.91}, "N3": {"Vzz_1e21_V_per_m2": -7.66, "asymmetry": 0.38, "isotope": "14N", "quadrupole_coupling_size_MHz": 3.78, "highest_NQR_line_MHz": 3.19}, "H1": {"Vzz_1e21_V_per_m2": 2.87, "asymmetry": 0.08, "isotope": "2H", "quadrupole_coupling_size_MHz": 0.198, "highest_NQR_line_MHz": 0.153}, "H2": {"Vzz_1e21_V_per_m2": 3.83, "asymmetry": 0.12, "isotope": "2H", "quadrupole_coupling_size_MHz": 0.265, "highest_NQR_line_MHz": 0.207}, "H3": {"Vzz_1e21_V_per_m2": 2.86, "asymmetry": 0.04, "isotope": "2H", "quadrupole_coupling_size_MHz": 0.198, "highest_NQR_line_MHz": 0.15}, "H4": {"Vzz_1e21_V_per_m2": 2.8, "asymmetry": 0.09, "isotope": "2H", "quadrupole_coupling_size_MHz": 0.193, "highest_NQR_line_MHz": 0.15}, "H5": {"Vzz_1e21_V_per_m2": 3.75, "asymmetry": 0.12, "isotope": "2H", "quadrupole_coupling_size_MHz": 0.259, "highest_NQR_line_MHz": 0.202}, "H6": {"Vzz_1e21_V_per_m2": 2.81, "asymmetry": 0.11, "isotope": "2H", "quadrupole_coupling_size_MHz": 0.194, "highest_NQR_line_MHz": 0.151}, "H7": {"Vzz_1e21_V_per_m2": 2.81, "asymmetry": 0.08, "isotope": "2H", "quadrupole_coupling_size_MHz": 0.194, "highest_NQR_line_MHz": 0.15}, "H8": {"Vzz_1e21_V_per_m2": 2.96, "asymmetry": 0.11, "isotope": "2H", "quadrupole_coupling_size_MHz": 0.205, "highest_NQR_line_MHz": 0.159}, "H9": {"Vzz_1e21_V_per_m2": 2.89, "asymmetry": 0.06, "isotope": "2H", "quadrupole_coupling_size_MHz": 0.2, "highest_NQR_line_MHz": 0.153}, "H10": {"Vzz_1e21_V_per_m2": 3.13, "asymmetry": 0.17, "isotope": "2H", "quadrupole_coupling_size_MHz": 0.216, "highest_NQR_line_MHz": 0.171}, "H11": {"Vzz_1e21_V_per_m2": 2.65, "asymmetry": 0.07, "isotope": "2H", "quadrupole_coupling_size_MHz": 0.183, "highest_NQR_line_MHz": 0.14}, "H12": {"Vzz_1e21_V_per_m2": 2.9, "asymmetry": 0.06, "isotope": "2H", "quadrupole_coupling_size_MHz": 0.2, "highest_NQR_line_MHz": 0.153}, "H13": {"Vzz_1e21_V_per_m2": 2.89, "asymmetry": 0.03, "isotope": "2H", "quadrupole_coupling_size_MHz": 0.2, "highest_NQR_line_MHz": 0.152}, "H14": {"Vzz_1e21_V_per_m2": 3.42, "asymmetry": 0.14, "isotope": "2H", "quadrupole_coupling_size_MHz": 0.237, "highest_NQR_line_MHz": 0.185}, "Co": {"Vzz_1e21_V_per_m2": -12.1, "asymmetry": 0.93, "Vzz_axis": "at 64° to its shortest bond (to O)", "isotope": "59Co", "quadrupole_coupling_size_MHz": 123, "highest_NQR_line_MHz": 23.9}, "C1": {"Vzz_1e21_V_per_m2": 3.49, "asymmetry": 0.33}, "C2": {"Vzz_1e21_V_per_m2": -2.33, "asymmetry": 0.97}, "C3": {"Vzz_1e21_V_per_m2": 2.05, "asymmetry": 0.98}, "C4": {"Vzz_1e21_V_per_m2": -3.9, "asymmetry": 0.05}, "C5": {"Vzz_1e21_V_per_m2": 3.23, "asymmetry": 0.04}, "C6": {"Vzz_1e21_V_per_m2": 3.09, "asymmetry": 0.07}, "C7": {"Vzz_1e21_V_per_m2": 2.95, "asymmetry": 0.32}, "C8": {"Vzz_1e21_V_per_m2": -2.8, "asymmetry": 0.73}, "C9": {"Vzz_1e21_V_per_m2": 3.34, "asymmetry": 0.32}, "C10": {"Vzz_1e21_V_per_m2": 3.07, "asymmetry": 0.15}, "C11": {"Vzz_1e21_V_per_m2": -2.21, "asymmetry": 0.18}, "C12": {"Vzz_1e21_V_per_m2": 3.35, "asymmetry": 0.32}, "C13": {"Vzz_1e21_V_per_m2": 3.21, "asymmetry": 0.06}, "O1": {"Vzz_1e21_V_per_m2": -12.4, "asymmetry": 0.6, "isotope": "17O", "quadrupole_coupling_size_MHz": 7.69, "highest_NQR_line_MHz": 2.17}, "O2": {"Vzz_1e21_V_per_m2": -11.9, "asymmetry": 0.7, "isotope": "17O", "quadrupole_coupling_size_MHz": 7.34, "highest_NQR_line_MHz": 2.04}, "O3": {"Vzz_1e21_V_per_m2": -13.9, "asymmetry": 0.84, "isotope": "17O", "quadrupole_coupling_size_MHz": 8.62, "highest_NQR_line_MHz": 2.34}, "O4": {"Vzz_1e21_V_per_m2": -11.2, "asymmetry": 0.86, "isotope": "17O", "quadrupole_coupling_size_MHz": 6.9, "highest_NQR_line_MHz": 1.87}}}, "structure": {"cell": {"a": 7.019, "b": 7.554, "c": 12.977, "alpha": 83.83, "beta": 76.97, "gamma": 73.21}, "sites": [["N", "2i", 0.0799, 0.7226, 0.6117], ["N", "2i", 0.1136, 0.7168, 0.9611], ["N", "2i", 0.3818, 0.2791, 0.0795], ["H", "2i", 0.0906, 0.7826, 0.8046], ["H", "2i", 0.1292, 0.4026, 0.3208], ["H", "2i", 0.1073, 0.2899, 0.575], ["H", "2i", 0.1505, 0.6256, 0.1129], ["H", "2i", 0.1771, 0.5895, 0.2839], ["H", "2i", 0.1906, 0.919, 0.1457], ["H", "2i", 0.1835, 0.9514, 0.3726], ["H", "2i", 0.2755, 0.0865, 0.083], ["H", "2i", 0.3125, 0.4786, 0.7406], ["H", "2i", 0.3638, 0.3338, 0.1508], ["H", "2i", 0.3897, 0.3482, 0.4345], ["H", "2i", 0.4562, 0.2379, 0.8714], ["H", "2i", 0.4692, 1.0091, 0.234], ["H", "2i", 0.526, 0.2002, 0.0533], ["Co", "1a", 0, 0, 0], ["C", "2i", 0.1305, 0.1206, 0.7691], ["C", "2i", 0.1556, 0.6756, 0.859], ["C", "2i", 0.1876, 0.5872, 0.0313], ["C", "2i", 0.2161, 0.7561, 0.5523], ["C", "2i", 0.2627, 0.2381, 0.5859], ["C", "2i", 0.2788, 0.5053, 0.824], ["C", "2i", 0.302, 0.1411, 0.6802], ["C", "2i", 0.3116, 0.4115, 0.003], ["C", "2i", 0.3383, 0.8997, 0.3838], ["C", "2i", 0.3591, 0.3721, 0.8961], ["C", "2i", 0.3804, 0.7957, 0.4761], ["C", "2i", 0.4202, 0.2713, 0.5074], ["C", "2i", 0.5023, 0.0694, 0.6935], ["O", "2i", 0.0471, 0.8363, 0.2494], ["O", "2i", 0.1754, 0.0636, 0.8578], ["O", "2i", 0.2407, 0.4571, 0.2915], ["O", "2i", 0.2431, 0.97, 0.0745]], "relaxed_in": "r²SCAN+rVV10", "starting_structure": "a measured one from the Crystallography Open Database"}, "ground_state": {"method": "r²SCAN+rVV10", "program": "dft", "energy_above_hull_meV_per_atom": 176, "magnetic_order": "ferromagnetic", "kind_of_order_is_decided_in_this_method": false}, "notes_on_the_results": {"notes": ["By Löwdin's projections, Co's d orbitals hold 7.25 electrons, and dxy + dx²−y² − (dxz + dyz)/2 − dz² is −0.41, with z along the axis of Vzz. These counts move charge from anions to cations, so they compare only between sites with like neighbours, and to about 0.03 electron. A positive imbalance makes Vzz more positive, but uneven p orbitals, which aren't counted, often outweigh it.", "Where the asymmetry is near 1, Vzz's sign and axis say little.", "The remaining notes are on the crystal's structure and ground state.", "Its volume ends 6% smaller than in the measured structure from which it began. The calculation leaves out thermal and zero-point expansion.", "The magnetic order is undecided, since the lowest states are too close to rank with confidence. The spins lie 7.0 Å or more apart and hardly couple, so they would be paramagnetic at all but the lowest temperatures."]}, "run_times": {"this_property": ["r²SCAN+rVV10 single point with electric field gradients (69 atoms, 80 k-points, spin-polarised): 5.4 min on 16 vCPUs (Intel Xeon).", "r²SCAN+rVV10 single point (69 atoms, 80 k-points, spin-polarised): 6.4 min on 16 vCPUs (Intel Xeon).", "Together these used 3.1 vCPU-hours."]}}